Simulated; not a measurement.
{"series": "surface segregation, as the dopant changes (crystal: Si; face: (001)-2×1; cover: H; strain: strained by −1.5% in its plane)", "what_changes": "the dopant", "about": "These values are gathered from the members' own records, and the series may have further members that aren't given here. A pair of members is compared in the methods that have both. The methods disagree on it if two put it in opposite orders, each by more than any stated margin, and it's otherwise too close to tell if one is within that margin. Signs are counted likewise. A percentage is null where the mean size is within the margin. Agreement between methods doesn't show that they're right.", "quantities": [{"quantity": "the segregation energy from a deep layer to the lowest site in the outermost layer of the atoms that it replaces, with any cover left in place, in eV", "methods_and_checks": ["Plane-wave PAW DFT on slabs in the DFT code, with no zero-point terms. The structures were relaxed with r²SCAN+rVV10, and any other method is a single point on those. This sort of step missed our check against measurements. Against 6 measured segregation enthalpies on Si(001) and Ge(001), r²SCAN+rVV10 was off by 0.29 eV on average (53% of their mean size), and too low in 4. On the same structures the error was 0.30 eV (53%) in HSE06-D3(BJ), 0.26 eV (47%) in rev-vdW-DF2, 0.28 eV (51%) in RPBE. Of 9 differences over 0.3 eV between those cases, r²SCAN+rVV10 had the right sign in 8, and was off by 0.39 eV (72%) on average. The references are all one laboratory's, from growth that may not have reached equilibrium, and no compound was checked. RPBE has no dispersion term, so can put a state that dispersion binds, as it does a large adsorbed molecule, far too high. The methods' agreement is therefore also counted without it. "], "members": [{"member": "As", "note": "The program warned of one of its states in HSE06-D3(BJ).", "r²SCAN+rVV10": 0.43, "HSE06-D3(BJ)": 0.44, "rev-vdW-DF2": 0.41, "RPBE": 0.41}, {"member": "Bi", "note": "Its own record lists a doubt. The program warned of one of its states in HSE06-D3(BJ).", "r²SCAN+rVV10": -0.29, "HSE06-D3(BJ)": -0.25, "rev-vdW-DF2": -0.29, "RPBE": -0.24}, {"member": "C", "r²SCAN+rVV10": -0.85, "HSE06-D3(BJ)": -0.92, "rev-vdW-DF2": -0.77, "RPBE": -0.87, "ωB97M-V": -0.79}, {"member": "Ge", "r²SCAN+rVV10": 0.08, "HSE06-D3(BJ)": 0.08, "rev-vdW-DF2": 0.07, "RPBE": 0.06, "ωB97M-V": 0.1}, {"member": "N", "note": "Its own record lists a doubt.", "r²SCAN+rVV10": -0.98, "HSE06-D3(BJ)": -1.07, "rev-vdW-DF2": -0.85, "RPBE": -0.94}, {"member": "P", "note": "The program warned of one of its states in HSE06-D3(BJ).", "r²SCAN+rVV10": 0.26, "HSE06-D3(BJ)": 0.24, "rev-vdW-DF2": 0.26, "RPBE": 0.24}, {"member": "Pb", "r²SCAN+rVV10": -0.19, "HSE06-D3(BJ)": -0.12, "rev-vdW-DF2": -0.25, "RPBE": -0.26, "ωB97M-V": -0.12}, {"member": "S", "note": "Its own record lists a doubt.", "r²SCAN+rVV10": -0.58, "HSE06-D3(BJ)": -0.88, "rev-vdW-DF2": -0.48, "RPBE": -0.46}, {"member": "Te", "note": "Its own record lists a doubt. The program warned of one of its states in HSE06-D3(BJ).", "r²SCAN+rVV10": -0.87, "HSE06-D3(BJ)": -0.97, "rev-vdW-DF2": -0.78, "RPBE": -0.78}], "agreement": {"margin": 0.03, "all methods but RPBE": {"on_each_member's_sign": {"agree": 9, "disagree": 0}, "on_each_pair's_order": {"agree": 35, "disagree": 0, "too_close_to_tell": 1}}, "all methods": {"on_each_member's_sign": {"agree": 9, "disagree": 0}, "on_each_pair's_order": {"agree": 34, "disagree": 1, "too_close_to_tell": 1}}, "HSE06-D3(BJ) against r²SCAN+rVV10": {"on_each_member's_sign": {"agree": 9, "disagree": 0}, "on_each_pair's_order": {"agree": 35, "disagree": 0, "too_close_to_tell": 1}, "mean_difference": -0.0511, "mean_absolute_difference_as_percent_of_the_mean_size": 15.5, "mean_absolute_difference_in_changes_between_members_as_percent_of_their_mean_size": 19.2}, "rev-vdW-DF2 against r²SCAN+rVV10": {"on_each_member's_sign": {"agree": 9, "disagree": 0}, "on_each_pair's_order": {"agree": 35, "disagree": 0, "too_close_to_tell": 1}, "mean_difference": 0.0344, "mean_absolute_difference_as_percent_of_the_mean_size": 10.8, "mean_absolute_difference_in_changes_between_members_as_percent_of_their_mean_size": 12.4}, "ωB97M-V against r²SCAN+rVV10": {"on_each_member's_sign": {"agree": 3, "disagree": 0}, "on_each_pair's_order": {"agree": 3, "disagree": 0}, "mean_difference": 0.05, "mean_absolute_difference_as_percent_of_the_mean_size": 13.4, "mean_absolute_difference_in_changes_between_members_as_percent_of_their_mean_size": 5.4}, "RPBE against r²SCAN+rVV10": {"on_each_member's_sign": {"agree": 9, "disagree": 0}, "on_each_pair's_order": {"agree": 34, "disagree": 0, "too_close_to_tell": 2}, "mean_difference": 0.0167, "mean_absolute_difference_as_percent_of_the_mean_size": 9.9, "mean_absolute_difference_in_changes_between_members_as_percent_of_their_mean_size": 11.4}}}, {"quantity": "the segregation energy from a deep layer to the lowest site in the second outermost layer of the atoms that it replaces, with any cover left in place, in eV", "methods_and_checks": ["Plane-wave PAW DFT on slabs in the DFT code, with no zero-point terms. The structures were relaxed with r²SCAN+rVV10, and any other method is a single point on those. This sort of step missed our check against measurements. Against 6 measured segregation enthalpies on Si(001) and Ge(001), r²SCAN+rVV10 was off by 0.29 eV on average (53% of their mean size), and too low in 4. On the same structures the error was 0.30 eV (53%) in HSE06-D3(BJ), 0.26 eV (47%) in rev-vdW-DF2, 0.28 eV (51%) in RPBE. Of 9 differences over 0.3 eV between those cases, r²SCAN+rVV10 had the right sign in 8, and was off by 0.39 eV (72%) on average. The references are all one laboratory's, from growth that may not have reached equilibrium, and no compound was checked. RPBE has no dispersion term, so can put a state that dispersion binds, as it does a large adsorbed molecule, far too high. The methods' agreement is therefore also counted without it. "], "members": [{"member": "As", "note": "The program warned of one of its states in HSE06-D3(BJ).", "r²SCAN+rVV10": 0.05, "HSE06-D3(BJ)": 0.07, "rev-vdW-DF2": 0.03, "RPBE": 0.05}, {"member": "Bi", "note": "Its own record lists a doubt. The program warned of one of its states in HSE06-D3(BJ).", "r²SCAN+rVV10": -0.23, "HSE06-D3(BJ)": -0.15, "rev-vdW-DF2": -0.23, "RPBE": -0.22}, {"member": "C", "r²SCAN+rVV10": -0.53, "HSE06-D3(BJ)": -0.54, "rev-vdW-DF2": -0.49, "RPBE": -0.52, "ωB97M-V": -0.52}, {"member": "Ge", "r²SCAN+rVV10": -0.02, "HSE06-D3(BJ)": -0.01, "rev-vdW-DF2": -0.02, "RPBE": -0.02, "ωB97M-V": -0.02}, {"member": "N", "note": "Its own record lists a doubt.", "r²SCAN+rVV10": -0.77, "HSE06-D3(BJ)": -0.83, "rev-vdW-DF2": -0.69, "RPBE": -0.69}, {"member": "P", "note": "The program warned of one of its states in HSE06-D3(BJ).", "r²SCAN+rVV10": 0.0, "HSE06-D3(BJ)": 0.0, "rev-vdW-DF2": -0.01, "RPBE": -0.01}, {"member": "Pb", "r²SCAN+rVV10": -0.26, "HSE06-D3(BJ)": -0.2, "rev-vdW-DF2": -0.29, "RPBE": -0.27, "ωB97M-V": -0.23}, {"member": "S", "note": "Its own record lists a doubt.", "r²SCAN+rVV10": -0.17, "HSE06-D3(BJ)": -0.33, "rev-vdW-DF2": -0.12, "RPBE": -0.14}, {"member": "Te", "note": "Its own record lists a doubt. The program warned of one of its states in HSE06-D3(BJ).", "r²SCAN+rVV10": -0.34, "HSE06-D3(BJ)": -0.35, "rev-vdW-DF2": -0.31, "RPBE": -0.3}], "agreement": {"margin": 0.03, "all methods but RPBE": {"on_each_member's_sign": {"agree": 6, "disagree": 0, "too_close_to_tell": 3}, "on_each_pair's_order": {"agree": 30, "disagree": 2, "too_close_to_tell": 4}}, "all methods": {"on_each_member's_sign": {"agree": 6, "disagree": 0, "too_close_to_tell": 3}, "on_each_pair's_order": {"agree": 30, "disagree": 2, "too_close_to_tell": 4}}, "HSE06-D3(BJ) against r²SCAN+rVV10": {"on_each_member's_sign": {"agree": 7, "disagree": 0, "too_close_to_tell": 2}, "on_each_pair's_order": {"agree": 31, "disagree": 2, "too_close_to_tell": 3}, "mean_difference": -0.00778, "mean_absolute_difference_as_percent_of_the_mean_size": 17.3, "mean_absolute_difference_in_changes_between_members_as_percent_of_their_mean_size": 25.0}, "rev-vdW-DF2 against r²SCAN+rVV10": {"on_each_member's_sign": {"agree": 6, "disagree": 0, "too_close_to_tell": 3}, "on_each_pair's_order": {"agree": 33, "disagree": 0, "too_close_to_tell": 3}, "mean_difference": 0.0156, "mean_absolute_difference_as_percent_of_the_mean_size": 11.0, "mean_absolute_difference_in_changes_between_members_as_percent_of_their_mean_size": 13.9}, "ωB97M-V against r²SCAN+rVV10": {"on_each_member's_sign": {"agree": 2, "disagree": 0, "too_close_to_tell": 1}, "on_each_pair's_order": {"agree": 3, "disagree": 0}, "mean_difference": 0.0133, "mean_absolute_difference_as_percent_of_the_mean_size": 4.9, "mean_absolute_difference_in_changes_between_members_as_percent_of_their_mean_size": 5.9}, "RPBE against r²SCAN+rVV10": {"on_each_member's_sign": {"agree": 7, "disagree": 0, "too_close_to_tell": 2}, "on_each_pair's_order": {"agree": 33, "disagree": 0, "too_close_to_tell": 3}, "mean_difference": 0.0167, "mean_absolute_difference_as_percent_of_the_mean_size": 8.0, "mean_absolute_difference_in_changes_between_members_as_percent_of_their_mean_size": 10.4}}}, {"quantity": "the segregation energy from a deep layer to a bare top site, whose covering atom goes to the gas as half a molecule, in eV", "methods_and_checks": ["Plane-wave PAW DFT on slabs in the DFT code, with no zero-point terms. The structures were relaxed with r²SCAN+rVV10, and any other method is a single point on those. This sort of step missed our check against measurements. Against 6 measured segregation enthalpies on Si(001) and Ge(001), r²SCAN+rVV10 was off by 0.29 eV on average (53% of their mean size), and too low in 4. On the same structures the error was 0.30 eV (53%) in HSE06-D3(BJ), 0.26 eV (47%) in rev-vdW-DF2, 0.28 eV (51%) in RPBE. Of 9 differences over 0.3 eV between those cases, r²SCAN+rVV10 had the right sign in 8, and was off by 0.39 eV (72%) on average. The references are all one laboratory's, from growth that may not have reached equilibrium, and no compound was checked. RPBE has no dispersion term, so can put a state that dispersion binds, as it does a large adsorbed molecule, far too high. The methods' agreement is therefore also counted without it. "], "members": [{"member": "As", "note": "The program warned of one of its states in HSE06-D3(BJ).", "r²SCAN+rVV10": -0.87, "HSE06-D3(BJ)": -0.92, "rev-vdW-DF2": -0.87, "RPBE": -0.97}, {"member": "Bi", "note": "Its own record lists a doubt. The program warned of one of its states in HSE06-D3(BJ).", "r²SCAN+rVV10": -1.8, "HSE06-D3(BJ)": -1.76, "rev-vdW-DF2": -1.8, "RPBE": -1.91}, {"member": "N", "note": "Its own record lists a doubt.", "r²SCAN+rVV10": -1.4, "HSE06-D3(BJ)": -1.43, "rev-vdW-DF2": -1.38, "RPBE": -1.5}, {"member": "P", "note": "The program warned of one of its states in HSE06-D3(BJ).", "r²SCAN+rVV10": -0.63, "HSE06-D3(BJ)": -0.72, "rev-vdW-DF2": -0.6, "RPBE": -0.72}, {"member": "S", "note": "Its own record lists a doubt. The program warned of one of its states in HSE06-D3(BJ).", "r²SCAN+rVV10": -1.23, "HSE06-D3(BJ)": -1.34, "rev-vdW-DF2": -1.1, "RPBE": -1.22}, {"member": "Te", "note": "Its own record lists a doubt. The program warned of one of its states in HSE06-D3(BJ).", "r²SCAN+rVV10": -1.63, "HSE06-D3(BJ)": -1.61, "rev-vdW-DF2": -1.55, "RPBE": -1.63}], "agreement": {"margin": 0.03, "all methods but RPBE": {"on_each_member's_sign": {"agree": 6, "disagree": 0}, "on_each_pair's_order": {"agree": 15, "disagree": 0}}, "all methods": {"on_each_member's_sign": {"agree": 6, "disagree": 0}, "on_each_pair's_order": {"agree": 15, "disagree": 0}}, "HSE06-D3(BJ) against r²SCAN+rVV10": {"on_each_member's_sign": {"agree": 6, "disagree": 0}, "on_each_pair's_order": {"agree": 15, "disagree": 0}, "mean_difference": -0.0367, "mean_absolute_difference_as_percent_of_the_mean_size": 4.5, "mean_absolute_difference_in_changes_between_members_as_percent_of_their_mean_size": 13.3}, "rev-vdW-DF2 against r²SCAN+rVV10": {"on_each_member's_sign": {"agree": 6, "disagree": 0}, "on_each_pair's_order": {"agree": 15, "disagree": 0}, "mean_difference": 0.0433, "mean_absolute_difference_as_percent_of_the_mean_size": 3.4, "mean_absolute_difference_in_changes_between_members_as_percent_of_their_mean_size": 10.8}, "RPBE against r²SCAN+rVV10": {"on_each_member's_sign": {"agree": 6, "disagree": 0}, "on_each_pair's_order": {"agree": 15, "disagree": 0}, "mean_difference": -0.065, "mean_absolute_difference_as_percent_of_the_mean_size": 5.4, "mean_absolute_difference_in_changes_between_members_as_percent_of_their_mean_size": 11.0}}}]}